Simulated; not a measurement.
{"formula": "C18H16O4S2", "space_group": "P-1", "property": "relaxed structure and formation energy", "method": {"name": "r²SCAN+rVV10", "program": "dft", "known_error": "On molecular and organic crystals with hydrogen in our tests, none with a Hubbard U, it put 14 formation energies 0.1 eV per atom below their measured enthalpies, and made volumes 5% too small, on average. Its competing phases and elements may have used any of our builds. Put on one zero, their energies agreed within 0.13 meV per atom in nine of ten, but about one magnetic run in fifty ended in another state."}, "notes": ["The hull is built from a list of measured and predicted phases of these elements, in the same method. Most of those were relaxed by a learned potential and then loosely by DFT, which in a few left the potential's cell as it was.", "The formation energy leaves out zero-point energy, which matters with so much hydrogen.", "The cohesive energy is relative to free atoms, and not to free molecules.", "An organic compound can lie far above the hull and still keep, since its bonds change only over high barriers.", "The groups are judged by their atoms' distances, and leave out bonds to metals.", "A label such as C1 counts that element's sites, in the structure's order.", "The formation energy is relative to graphite, H₂ molecules, O₂ molecules and orthorhombic S₈.", "Our list of phases has no other structure of this formula, so none was compared."], "caution": "Some of these results are doubtful; see the notes after them.", "values": {"formation_energy_eV_per_atom": -0.143, "energy_above_hull_meV_per_atom": 241, "cohesive_energy_eV_per_atom": 4.99, "band_gap_eV": 1.0, "gap_is_direct": false, "least_direct_gap_eV": 1.1, "density_g_per_cm3": 1.61, "volume_Å3_per_atom": 9.29, "magnetic_order": "none", "covalent_groups_of_non_metals_per_formula_unit": {"C18H16O4S2": 1}, "dimensions_of_bonding": 0, "is_polar": false, "nearest_neighbours_Å": {"C–H": 1.08, "C–O": 1.23, "C–C": 1.37, "C–S": 1.71}, "neighbours": {"C1": "1 H at 1.08 Å, 1 C at 1.37 Å and 1 S at 1.71 Å (C–C–S 112°)", "C2 and C7": "1 H at 1.08 Å and 2 C at 1.37 to 1.41 Å (C–C–C 113 to 114°)", "C3 and C5": "1 O at 1.23 to 1.33 Å and 2 C at 1.37 to 1.49 Å", "C4": "2 H at 1.09 Å (109° apart), 1 O at 1.46 Å and 1 C at 1.51 Å (O–C–C 107°)", "C6": "3 C (1 at 1.37, 1 at 1.45 and 1 at 1.47 Å)", "C8": "3 H at 1.09 Å and 1 C at 1.51 Å", "C9": "2 C at 1.39 and 1.45 Å (129° apart) and 1 S at 1.75 Å", "H1, H2, H3, H4, H5, H6, H7 and H8": "1 C at 1.08 to 1.09 Å", "O1": "2 C at 1.33 and 1.46 Å (122° apart)", "O2": "1 C at 1.23 Å", "S": "2 C at 1.71 and 1.75 Å (92° apart)"}, "lowest_mixture_of_other_formulas": [{"formula": "C", "share_of_atoms": 0.4}, {"formula": "H2O", "space_group": "R-3", "share_of_atoms": 0.3, "formation_energy_eV_per_atom": -1.067, "structure_is_from": "the Materials Project"}, {"formula": "CH4", "space_group": "I-43m", "share_of_atoms": 0.25, "formation_energy_eV_per_atom": -0.258, "structure_is_from": "the Materials Project"}, {"formula": "S", "share_of_atoms": 0.05}], "energy_above_that_mixture_meV_per_atom": 241}, "measured": ["Measured at an unlisted temperature: a = 4.891 Å, b = 9.361 Å, c = 9.693 Å, α = 104.64°, β = 101.79° and γ = 100.60° (Atzori et al., Organic & biomolecular chemistry, 2014; COD 7154066). The relaxed volume is 8.7% smaller. In the measured cell, the relaxed fractional coordinates put every atom but H within 0.13 Å of its measured place, and every H within 0.30 Å. A measured place of H is often rough, above all where it was found with X-rays, which hardly see H and put it too near the atom that it is bonded to.", "Measured: volume 10.18 Å³/atom (293 K, diffraction)."], "structure": {"cell": {"a": 4.774, "b": 9.218, "c": 9.199, "alpha": 105.48, "beta": 100.04, "gamma": 101.23}, "sites": [["C", "2i", 0.0355, 0.3025, 0.4091], ["C", "2i", 0.0499, 0.8287, 0.5503], ["C", "2i", 0.0968, 0.9194, 0.1042], ["C", "2i", 0.1162, 0.6702, 0.1456], ["C", "2i", 0.1897, 0.1437, 0.014], ["C", "2i", 0.2775, 0.0622, 0.1246], ["C", "2i", 0.3231, 0.9251, 0.6445], ["C", "2i", 0.3545, 0.6319, 0.248], ["C", "2i", 0.4474, 0.8687, 0.759], ["H", "2i", 0.075, 0.1451, 0.5448], ["H", "2i", 0.1025, 0.3844, 0.8473], ["H", "2i", 0.1311, 0.637, 0.025], ["H", "2i", 0.233, 0.396, 0.4613], ["H", "2i", 0.3362, 0.6645, 0.3685], ["H", "2i", 0.3362, 0.507, 0.2068], ["H", "2i", 0.4305, 0.032, 0.6287], ["H", "2i", 0.4302, 0.3075, 0.7583], ["O", "2i", 0.1634, 0.8393, 0.2004], ["O", "2i", 0.3567, 0.2624, 0.012], ["S", "2i", 0.2159, 0.691, 0.7445]], "relaxed_in": "r²SCAN+rVV10", "before_relaxation": {"source": "a measured one from the Crystallography Open Database", "space_group": "P-1", "cell": {"a": 4.891, "b": 9.361, "c": 9.693, "alpha": 104.64, "beta": 101.79, "gamma": 100.6}, "sites": [["C", "2i", 0.011, 0.2962, 0.402], ["C", "2i", 0.0691, 0.8288, 0.559], ["C", "2i", 0.0991, 0.9213, 0.102], ["C", "2i", 0.1294, 0.6763, 0.1443], ["C", "2i", 0.1847, 0.1403, 0.0133], ["C", "2i", 0.2736, 0.0596, 0.1213], ["C", "2i", 0.3333, 0.9281, 0.6514], ["C", "2i", 0.3553, 0.6376, 0.2467], ["C", "2i", 0.4547, 0.8719, 0.7631], ["H", "2i", 0.0389, 0.1512, 0.5216], ["H", "2i", 0.0608, 0.3771, 0.8562], ["H", "2i", 0.1512, 0.6463, 0.0446], ["H", "2i", 0.18, 0.3718, 0.4516], ["H", "2i", 0.3307, 0.6669, 0.3449], ["H", "2i", 0.3381, 0.5298, 0.2147], ["H", "2i", 0.4162, 0.0202, 0.6392], ["H", "2i", 0.4575, 0.3089, 0.7534], ["O", "2i", 0.1635, 0.8414, 0.1962], ["O", "2i", 0.3457, 0.2563, 0.012], ["S", "2i", 0.2307, 0.6984, 0.7483]]}}, "notes_on_the_results": {"notes": ["DFT reaches this structure both by itself and after a learned potential has taken the relaxation's first steps. No distortion of lower symmetry was looked for, except any that an order of spins or orbitals brings, so the crystal may be unstable against one.", "Its volume ends 9% smaller than in the measured structure from which it began. The calculation leaves out thermal and zero-point expansion.", "The strongest bonds, judged by their lengths, form separate C₁₈H₁₆O₄S₂ groups, and the shortest contact between those is H–H at 2.05 Å. Between atoms other than H it is C–O at 3.16 Å.", "No moments survive from a start with parallel spins.", "The band gap is indirect, from a point near k = (−0.41, 0.16, 0.1) to Γ. The least direct gap lies at a point near k = (−0.33, 0.04, 0.08). Here k is in the reciprocal axes of the conventional cell.", "In our tests on crystals of molecules, so narrow a gap in r²SCAN+rVV10 was typically 25 to 40% narrower than HSE06's, which may itself be too narrow."]}, "run_times": {"relaxation_and_ground_state": ["The learned potential PET-MAD, first guess at the structure, which DFT may not use (40 atoms): 24 s on 4 vCPUs (AMD EPYC).", "r²SCAN+rVV10 single point, 2 runs (40 atoms, spin-polarised): 14 s (24 k-points) and 14 s (30 k-points) on 16 vCPUs (Intel Xeon).", "r²SCAN+rVV10 relaxation, 5 runs (40 atoms): from 20 s (54 k-points, 2 steps) to 62 s (54 k-points, 16 steps) on 16 vCPUs (Intel Xeon), summing to 2.7 min.", "r²SCAN+rVV10 single point with band energies, 3 runs (40 atoms, 36 k-points): from 9 s (bands at 15 k-points) to 16 s (bands at 53 k-points) on 16 vCPUs, summing to 35 s.", "Together these used 61 vCPU-minutes."]}}